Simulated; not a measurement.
{"formula": "HoPdGe", "space_group": "Pmmn", "property": "plasma frequency and Fermi velocity", "method": {"name": "r²SCAN", "program": "Our DFT code and BoltzTraP2 26.3.1", "known_error": "In our tests on 28 metals, its plasma frequencies missed the measured ones by 13% in the median and were mostly too high, most of all in the magnets Fe and FeSn, at 1.7 and 2.6 times the measured."}, "notes": ["BoltzTraP2 interpolated the bands from 1475 irreducible k-points. The sums over the Fermi surface are at 300 K, without spin–orbit coupling. The plasma frequency is Drude's, unscreened. All electrons are taken to have one mean free path λ, which isn't calculated. Correlations that make electrons heavier are left out.", "The remaining notes are on the crystal's structure and ground state.", "Ho is calculated as trivalent, with its 4f electrons held in the core, so their moment and levels are left out. Its PAW file is pslibrary's, regenerated with an added f projector that was set by agreement with VASP."], "structure": {"origin_choice": 2, "cell": {"a": 4.376, "b": 13.874, "c": 7.54}, "sites": [["Ho", "2a", 0.25, 0.25, 0.2032], ["Ho", "2b", 0.25, 0.75, 0.2109], ["Ho", "4e", 0.25, 0.0014, 0.2846], ["Pd", "4e", 0.25, 0.1409, 0.5754], ["Pd", "4e", 0.25, 0.5953, 0.9181], ["Ge", "4e", 0.25, 0.1071, 0.9077], ["Ge", "4e", 0.25, 0.6528, 0.5909]], "relaxed_in": "r²SCAN", "starting_structure": "a calculated one from the Materials Project"}, "values": {"plasma_frequency_eV": 3.21, "rms_fermi_velocity_1e5_m_per_s": 4.98, "resistivity_times_mean_free_path_1e-16_ohm_m2": 25.3, "lowest_plasma_frequency_eV": 2.68, "highest_plasma_frequency_eV": 3.83, "resistivity_times_mean_free_path_along_best_axis_1e-16_ohm_m2": 18.9, "resistivity_times_mean_free_path_along_worst_axis_1e-16_ohm_m2": 40.7}, "ground_state": {"method": "r²SCAN", "program": "our DFT code", "energy_above_hull_meV_per_atom": 0, "magnetic_order_without_4f_moments": "none"}, "notes_on_the_results": {"notes": ["The plasma frequency is 3.83 eV along a, 3.03 along b and 2.68 along c, with a root mean square of 3.21. On their own k-mesh, these sums have 0.30 states per eV and atom at the Fermi level.", "The resistivity times λ is 18.9 × 10⁻¹⁶ Ω m² along a, 24.4 along b and 40.7 along c, with a harmonic mean of 25.3."]}, "run_times": {"this_property": ["Our DFT code, r²SCAN single point with band energies, 11 runs (24 atoms, 96 k-points): from 23 s (bands at 40 k-points) to 2.2 min (bands at 320 k-points) on 16 vCPUs (AMD EPYC), summing to 16 min.", "BoltzTraP2, band interpolation and Boltzmann transport, 5 runs (24 atoms, 10 bands): from 2 s (40 irreducible k-points) to 16 s (1,475 irreducible k-points) on 4 vCPUs (AMD EPYC), summing to 28 s.", "Together these used 4.4 vCPU-hours."]}}